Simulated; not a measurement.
{"formula": "RbK2UTe4", "space_group": "P2/m", "property": "electric field gradients and quadrupole couplings", "method": {"name": "r²SCAN+rVV10", "program": "dft", "known_error": "In our tests on 74 crystals, none a known magnet or with a U, 83 quadrupole couplings lay typically 10% from the measured ones, but small ones can be far off, and in four salts with nearly degenerate d orbitals Fe's Mössbauer splittings were mostly 1.6 to 3 times too large."}, "notes": ["The gradients are for atoms at rest. Vzz is the tensor's principal value of largest size. A coupling is the size of eQVzz/h, for the isotope's tabulated quadrupole moment Q (Stone, IAEA, INDC(NDS)-0833, 2021). A site's number counts its element's sites in the structure's order.", "Spin–orbit coupling is left out, which can move the gradients at and beside U and Te. In our tests it moved some heavy elements' by next to nothing, and Bi's in Bi₂Se₃ by over half.", "The gradients are those of the magnetic state, whose order, uneven filling of the orbitals or slight distortion can give a site a gradient or an asymmetry that the structure's symmetry forbids. Where it makes a site's atoms differ, the largest is given. An NQR line leaves out the hyperfine field of that order, which would split it.", "The remaining notes are on the crystal's structure and ground state.", "A partly filled 5f shell has several states in r²SCAN, and a calculation can end in one that is up to 0.1 eV per atom above the lowest, with another gap and another ranking of the magnetic orders.", "The ground state's moments on uranium are the spins alone, without the orbital moments that spin–orbit coupling brings. The real moments on uranium, and their order, may be quite different, or they may vanish.", "r²SCAN+rVV10 can choose the wrong magnetic order, or give one to a crystal that really has none."], "caution": "Some of these results are doubtful; see the notes after them.", "values": {"sites": {"Rb": {"Vzz_1e21_V_per_m2": -3.14, "asymmetry": 0.59, "isotope": "87Rb", "quadrupole_coupling_size_MHz": 10.1, "highest_NQR_line_MHz": 5.35}, "K1": {"Vzz_1e21_V_per_m2": -0.75, "asymmetry": 0.17, "Vzz_axis": "at 39° to its shortest bond (to Te)", "isotope": "39K", "quadrupole_coupling_size_MHz": 1.09, "highest_NQR_line_MHz": 0.55}, "K2": {"Vzz_1e21_V_per_m2": -0.87, "asymmetry": 0.97, "isotope": "39K", "quadrupole_coupling_size_MHz": 1.26, "highest_NQR_line_MHz": 0.723}, "U": {"Vzz_1e21_V_per_m2": null}, "Te1": {"Vzz_1e21_V_per_m2": -15.7, "asymmetry": 0.14}, "Te2": {"Vzz_1e21_V_per_m2": 7.08, "asymmetry": 0.07}}}, "structure": {"cell": {"a": 8.341, "b": 4.654, "c": 8.612, "beta": 108.21}, "sites": [["Rb", "1a", 0, 0, 0], ["K", "1e", 0.5, 0.5, 0], ["K", "1g", 0.5, 0, 0.5], ["U", "1f", 0, 0.5, 0.5], ["Te", "2m", 0.2086, 0, 0.7026], ["Te", "2n", 0.219, 0.5, 0.2936]], "relaxed_in": "r²SCAN+rVV10", "starting_structure": "a calculated one from the Alexandria database"}, "ground_state": {"method": "r²SCAN+rVV10", "program": "dft", "energy_above_hull_meV_per_atom": 82, "magnetic_order": "antiferromagnetic"}, "notes_on_the_results": {"notes": ["In 10²¹ V/m², Vzz comes out as −25.7 (asymmetry 0.61) at U. That isn't given as a value, since the f shell may be partly filled, and this calculation can't be relied on for which of its orbitals are filled.", "Where the asymmetry is near 1, Vzz's sign and axis say little.", "The remaining notes are on the crystal's structure and ground state.", "In r²SCAN+rVV10, a gap as narrow as this crystal's is often half the real one, or less."]}, "run_times": {"this_property": ["r²SCAN+rVV10 single point with electric field gradients (16 atoms, 144 k-points, spin-polarised): 2.1 min on 16 vCPUs (Intel Xeon)."]}}